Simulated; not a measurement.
{"formula": "MgB7", "space_group": "Imma", "property": "quasiparticle band gap", "method": {"name": "G₀W₀ from r²SCAN, without phonons or spin–orbit coupling", "program": "dft", "known_error": "In our tests on 44 semiconductors without heavy atoms, none an oxide, G₀W₀ from r²SCAN missed the measured band gap by 0.15 eV on average, and was more often too wide."}, "notes": ["The DFT code gives the quasiparticle levels, and our own scripts extrapolate them in plane waves and k-points and interpolate them onto a denser mesh of k-points.", "Coordinates of k are in the reciprocal axes of the conventional cell."], "caution": "Some of these results are doubtful; see the notes after them.", "structure": {"cell": {"a": 5.957, "b": 10.436, "c": 8.1}, "sites": [["Mg", "4c", 0.25, 0.25, 0.25], ["Mg", "4e", 0, 0.25, 0.6348], ["B", "8h", 0, 0.0825, 0.1761], ["B", "8h", 0, 0.1411, 0.3843], ["B", "8h", 0, 0.1662, 0.9755], ["B", "16j", 0.1557, 0.0637, 0.8368], ["B", "16j", 0.2468, 0.078, 0.0447]], "relaxed_in": "r²SCAN", "starting_structure": "a measured one from the Crystallography Open Database"}, "values": {"band_gap_eV": 2.3, "gap_type": "indirect", "valence_top_at": "near k = (0.17, 1, 0)", "conduction_bottom_at": "zone-boundary point k = (0.5, 0, 0.5)", "least_direct_gap_eV": 2.58, "least_direct_gap_at": "near k = (0.22, 0, 0.07)", "numerical_error_eV": 0.06, "quasiparticle_weight_at_valence_top": 0.79, "quasiparticle_weight_at_conduction_bottom": 0.81, "gap_between_the_same_states_in_r²SCAN_eV": 1.71, "gap_between_the_same_states_with_bare_exchange_eV": 7.4}, "measured": ["Measured: band gap 1.9 eV (single crystal, UV-vis spectroscopy)."], "ground_state": {"method": "r²SCAN", "program": "dft", "energy_above_hull_meV_per_atom": 0, "band_gap_eV": 1.69, "magnetic_order": "none"}, "notes_on_the_results": {"notes": ["In r²SCAN the conduction-band bottom is at a point near k = (0.27, 0, 0.15), where G₀W₀'s band is too near its own bottom to tell which is lower.", "On 32 k-points, with the screening and the empty bands cut off at 100 eV, G₀W₀'s gap is an unconverged 2.13 eV. Extrapolating the mesh, from 16 and 32 points, changes that by 0.00 eV. Extrapolating the basis, by runs with harder PAW files and cutoffs of up to 260 eV on a coarser mesh, and by a remainder that is fitted to higher cutoffs in small cells, changes it by +0.18 eV. An edge lies between the mesh's points, where the correction is interpolated. The numerical error is about ±0.06 eV, mostly from the basis."]}, "run_times": {"this_property": ["G₀W₀@r²SCAN quasiparticle energies with their ground state, 4 runs (32 atoms): from 2.4 min (4 k-points, 634 bands, 100 eV screening cutoff) to 9.3 min (4 k-points, 1,274 bands, 165 eV screening cutoff) on 4 vCPUs (Intel Xeon), summing to 23 min.", "G₀W₀@r²SCAN quasiparticle energies with their ground state, 2 runs (32 atoms): 5.0 min (32 k-points, 634 bands, 100 eV screening cutoff) and 5.1 min (4 k-points, 2,459 bands, 260 eV screening cutoff) on 16 vCPUs.", "r²SCAN single point with band energies (32 atoms, 45 k-points, bands at 4 k-points): 6 s on 4 vCPUs (AMD EPYC).", "Together these used 4.2 vCPU-hours."]}}